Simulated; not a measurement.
{"formula": "LaNiSn", "space_group": "P-62m", "property": "electric field gradients and quadrupole couplings", "method": {"name": "r²SCAN", "program": "our DFT code", "known_error": "In our tests on 74 crystals, 83 quadrupole couplings of various elements lay typically 10% from the measured ones, and within 25% four times in five, though small ones can be far off."}, "notes": ["The gradients are for atoms at rest. Vzz is the tensor's principal value of largest size. A coupling is the size of eQVzz/h, for the isotope's tabulated quadrupole moment Q (Stone, IAEA, INDC(NDS)-0833, 2021). A site's number counts its element's sites in the structure's order.", "Spin–orbit coupling is left out, which can move the gradients at and beside Sn. In our tests it moved some heavy elements' by next to nothing, and Bi's in Bi₂Se₃ by over half."], "caution": "Some of these results are doubtful; see the notes after them.", "structure": {"cell": {"a": 7.484, "c": 4.108}, "sites": [["La", "3f", 0.4168, 0, 0], ["Ni", "1a", 0, 0, 0], ["Ni", "2d", "1/3", "2/3", 0.5], ["Sn", "3g", 0.7559, 0, 0.5]], "relaxed_in": "r²SCAN", "starting_structure": "a calculated one from the Open Quantum Materials Database"}, "values": {"sites": {"La": {"Vzz_1e21_V_per_m2": 4.77, "asymmetry": 0.6, "Vzz_axis": "at right angles to c", "isotope": "139La", "quadrupole_coupling_size_MHz": 23.8, "highest_NQR_line_MHz": 4.9}, "Ni1": {"Vzz_1e21_V_per_m2": 3.63, "asymmetry": 0.0, "isotope": "61Ni", "quadrupole_coupling_size_MHz": 14.2, "highest_NQR_line_MHz": 7.11}, "Ni2": {"Vzz_1e21_V_per_m2": 7.93, "asymmetry": 0.0, "isotope": "61Ni", "quadrupole_coupling_size_MHz": 31.0, "highest_NQR_line_MHz": 15.5}, "Sn": {"Vzz_1e21_V_per_m2": 9.03, "asymmetry": 0.02}}}, "ground_state": {"method": "r²SCAN", "program": "our DFT code", "energy_above_hull_meV_per_atom": 14, "magnetic_order": "none"}, "notes_on_the_results": {"notes": ["The gradient at Ni1 and Ni2 is less sure than the known error says. In our repeats of gradients over 0.3 × 10²¹ V/m² that passed our other checks, our DFT code's and VASP's sizes differed by over a quarter at 17 of 48 sites of Ni and 12 of 44 of Ir, against 4% of all others.", "At Ni1, Ni2 and Sn, a coarser mesh of k-points may change the gradient by up to a quarter, or by 0.04 × 10²¹ V/m² where it is small.", "The remaining notes are on the crystal's structure and ground state.", "Another structure of this formula, one from the Materials Project in space group Pnma, lies 12 meV per atom below the crystal."]}, "run_times": {"this_property": ["Our DFT code, r²SCAN single point with electric field gradients (9 atoms, 2,420 k-points): 29 s on 16 vCPUs (AMD EPYC).", "Our DFT code, r²SCAN single point with electric field gradients (9 atoms, 1,296 k-points): 59 s on 4 vCPUs (AMD EPYC).", "Together these used 12 vCPU-minutes."]}}